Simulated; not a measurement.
{"formula": "Y2Pt6Ga", "space_group": "C2/m", "property": "orbital make-up of the electronic states", "method": {"name": "r²SCAN, with Löwdin's projections of the states", "program": "our DFT code", "known_error": "In our tests on 61 crystals, our DFT code and VASP agreed within 0.05 eV on a centre and 1 point on a share nine times in ten, but another choice of orbitals often changes a share by 10 to 60% of itself, and typically moves a centre by 0.1 eV, or by 0.3 for an early metal's d and 0.7 for a metal's p."}, "notes": ["Our DFT code projects the states on free atoms' orbitals, made orthogonal by Löwdin's method, and our own script averages over energy, so counts and shares are approximate.", "A shell's centre is the mean energy of the middle 80% of its filled states, over all its element's atoms, and its marks are the means around their 10% and 90% points. Its count includes its share of the bonds, so a formally empty shell has one too.", "Energies are from the Fermi level, and states are counted down to −12 eV, or −17 for Y 4d, Ga 4s and Ga 4p. A shell may have gaps between its marks, so its centre is a mean and needn't be a level. Weight in a distant band can pull a mark far out, and the centre too.", "Densities of states are of both spins, and are converged to about 5%, except beside narrow peaks and in dips. Those at the Fermi level are averaged over about 0.1 eV, so beside a steep edge they take in its tail.", "The rest of the states lies in shells that aren't named, such as most elements' outer s, or in no orbital, as between the atoms. Most metals' empty p shells aren't projected on, so their neighbours' counts and shares take in part of that weight.", "The d shell of Y is wide enough to take in part of the neighbours' states, so its weight in the filled states and at the Fermi level can be too high.", "These states are calculated without spin–orbit coupling, which would split Pt 5d."], "values": {"filled_shells": {"Y 4d": {"electrons_per_atom": 1.9, "centre_eV": -3.25, "lower_mark_eV": -6.1, "upper_mark_eV": -0.8}, "Pt 5d": {"electrons_per_atom": 9.0, "centre_eV": -3.41, "lower_mark_eV": -5.5, "upper_mark_eV": -1.4}, "Ga 4s": {"electrons_per_atom": 1.1, "centre_eV": -7.99, "lower_mark_eV": -9.3, "upper_mark_eV": -3.0}, "Ga 4p": {"electrons_per_atom": 2.3, "centre_eV": -4.24, "lower_mark_eV": -6.8, "upper_mark_eV": -1.1}}, "states_at_the_fermi_level_per_eV_per_atom": 0.47, "mean_states_per_eV_per_atom_in_ranges_from_the_fermi_level": {"−1.5 to 0 eV": 0.62, "−0.3 to 0 eV": 0.4, "0 to 0.3 eV": 0.41, "0 to 1.5 eV": 0.37}, "shares_at_the_fermi_level_percent": {"Pt 5d": 45, "Y 4d": 19, "Ga 4p": 7, "Ga 4s": 2, "the rest": 28}, "states_at_the_fermi_level_per_eV_per_atom_of_its_element": {"Y 4d": 0.39, "Pt 5d": 0.32, "Ga 4s": 0.066, "Ga 4p": 0.28}}, "structure": {"cell": {"a": 9.598, "b": 5.58, "c": 6.252, "beta": 103.93}, "sites": [["Y", "4i", 0.3548, 0, 0.1387], ["Pt", "4i", 0.1203, 0, 0.691], ["Pt", "8j", 0.1342, 0.258, 0.3105], ["Ga", "2a", 0, 0, 0]], "relaxed_in": "r²SCAN", "starting_structure": "a calculated one from the Alexandria database"}, "ground_state": {"method": "r²SCAN", "program": "our DFT code", "energy_above_hull_meV_per_atom": 0, "magnetic_order": "none"}, "notes_on_the_results": {"notes": ["Within 1.5 eV of the Fermi level the density of states, per eV and atom and averaged over about 0.1 eV, is highest (1.12) at the lower end of that range. Within 1.5 eV of the Fermi level it is lowest (0.27) at +0.80 eV."]}, "run_times": {"this_property": ["Our DFT code, r²SCAN single point with density of states (9 atoms, 384 k-points, 2,156-point k-mesh for the density of states): 42 s on 16 vCPUs (AMD EPYC)."]}}